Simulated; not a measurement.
{"formula": "SrSnS2", "space_group": "P4/mmm", "property": "refractive index and optical absorption", "method": {"name": "r²SCAN+rVV10 by independent particles, moved to HSE06's gap, without excitons, local fields, phonons or spin–orbit coupling", "program": "dft"}, "caution": "Some of these results are doubtful; see the notes after them.", "structure": {"cell": {"a": 4.177, "c": 5.902}, "sites": [["Sr", "1a", 0, 0, 0], ["Sn", "1d", 0.5, 0.5, 0.5], ["S", "1b", 0, 0, 0.5], ["S", "1c", 0.5, 0.5, 0]], "relaxed_in": "r²SCAN+rVV10", "starting_structure": "a calculated one from the Open Quantum Materials Database"}, "values": {"refractive_index_at_589_nm": null, "onset_of_direct_absorption_at_1_per_μm_eV": null}, "ground_state": {"method": "r²SCAN+rVV10", "program": "dft", "energy_above_hull_meV_per_atom": 51, "magnetic_order": "none"}, "notes_on_the_results": {"notes": ["The unshifted direct gap is under 0.15 eV. The dipoles grow as one over that gap, and a shift doesn't shrink them, so the absorption near the edge can be far too high. So none of the figures in these notes is given as a value.", "Optical spectrum by independent particles, in the DFT code with r²SCAN+rVV10, without excitons, local fields, phonons or spin–orbit coupling. Every transition is moved up by 0.20 eV, which makes the least direct gap 0.26 eV, as in HSE06. That is also its band gap.", "The transition across r²SCAN+rVV10's least direct gap, at R, is allowed: its Kane energy 2|p|²/m is 1.91 eV, as a mean over polarisations (2.9 across c and 0.00 along c).", "Averaged over polarisations, absorption reaches 1 per μm (10⁴ cm⁻¹) at 0.28 eV, which is 0.02 eV above the band gap of 0.26 eV, and 10 per μm at 1.40 eV. At 589 nm (2.10 eV) it is 36 per μm.", "Some polarisation reaches 1 per μm at 0.27 eV, and at 0.68 eV all of them do, a spread of 0.41 eV. By axis, it is first reached at 0.27 eV across c and 0.68 eV along c.", "Up to 7 eV, the mean ε₂, smoothed by 0.1 eV, has a peak of 14 at 2.7 eV.", "With the ions held, the mean permittivity is 15.04 in the static limit, for a long-wave index of 3.88 and a birefringence of 0.297. At 589 nm the mean refractive index is 3.84 (3.77 across c and 3.99 along c), with a birefringence of 0.228. That photon's energy lies above the direct gap, so the index there is the real part of a complex one, and can change fast with the wavelength. The mean index doesn't rise from 656 nm to 486, where it is 4.12 and 3.45, so it has no Abbe number.", "Sunlight (AM1.5G) offers 69.0 mA/cm² above the band gap of 0.26 eV, of which a film 500 nm thick on a mirror, with no reflection at its front, absorbs 66.7. With only the radiative loss of a perfect absorber with that gap, the film's efficiency would be 3.4%.", "The shift exceeds the gap that it corrects, so the strength of the absorption near the edge is uncertain.", "The remaining notes are on the crystal's structure and ground state.", "The crystal lies 51 meV per atom above another structure of this formula, one built by analogy with a form of BaSnS₂, in space group P2_1/c.", "In r²SCAN+rVV10, a gap as narrow as this crystal's is often half the real one, or less."], "on_the_method": {"known_error": "Our tests don't cover a spectrum that fails its checks."}}, "run_times": {"this_property": ["HSE06 single point with band energies, 3 runs (4 atoms, 245 k-points): from 10 s (bands at 1 k-point) to 14 s (bands at 7 k-points) on 16 vCPUs (AMD EPYC), summing to 37 s.", "r²SCAN+rVV10 single point with independent-particle optics (4 atoms, 294 k-points, 147-point k-mesh for the optics, 43 bands, k·p interpolation between the k-points): 17 s on 4 vCPUs (AMD EPYC).", "r²SCAN+rVV10 single point with independent-particle optics (4 atoms, 294 k-points, 1 k-point for the optics, 11 empty bands): 7 s on 4 vCPUs (AMD EPYC).", "Together these used 11 vCPU-minutes."]}}